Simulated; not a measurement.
{"formula": "CuGaO2", "space_group": "R-3m", "property": "relaxed structure and ground state", "method": {"name": "PBE+D3", "program": "dft", "in_general": "The crystal is relaxed with density functional theory in a plane-wave PAW code, using PBE+D3, with spin. That is PBE, a GGA functional, with the D3(BJ) correction for dispersion forces. DFT starts from a learned potential's guess (PET-MAD or PET-OMat) where that lies near the starting structure, and from the starting structure too where the guess goes far. A few collinear magnetic orders are tried wherever a moment survives, and the relaxation keeps the starting symmetry unless such an order lowers it. All this is at 0 K, for perfectly ordered crystals, without zero-point energy, spin–orbit coupling or a Hubbard U."}, "structure": {"cell": {"a": 2.986, "c": 17.256}, "sites": [["Cu", "3a", 0, 0, 0], ["Ga", "3b", 0, 0, 0.5], ["O", "6c", 0, 0, 0.1076]], "relaxed_in": "PBE+D3", "starting_structure": "a calculated one from the Materials Project", "before_relaxation": {"space_group": "R-3m", "cell": {"a": 2.971, "c": 17.187}, "sites": [["Cu", "3a", 0, 0, 0], ["Ga", "3b", 0, 0, 0.5], ["O", "6c", 0, 0, 0.1078]]}}, "values": {"volume_Å3_per_atom": 11.1, "density_g_per_cm3": 6.18, "formation_energy_eV_per_atom": -1.32, "band_gap_eV": 0.86, "least_direct_gap_eV": 1.59, "magnetic_order": "none"}, "notes_on_the_results": {"notes": ["Relaxed CuGaO₂: space group R-3m, 4 atoms in the primitive cell, 11.10 Å³ per atom, 6.18 g/cm³", "Neighbours: Cu has 2 O at 1.86 Å (180° apart). Ga has 6 O at 2.00 Å [GaO₆ octahedron, angles 84 to 96°]. O has 1 Cu at 1.86 Å and 3 Ga at 2.00 Å. The shortest Cu–Cu distance is 2.99 Å, Ga–Ga 2.99 Å and Cu–Ga 3.35 Å.", "Formation energy: −1.320 eV per atom, from fcc Cu (space group Fm-3m), α-Ga (space group Cmce) and O₂ molecules.", "Magnetism: no moments. No lower state came from starting with parallel or opposed spins.", "Band gap (PBE+D3): 0.86 eV, indirect, from the zone-boundary point k = (0, 0.5, 1) to Γ. The least direct gap is 1.59 eV, at Γ. Here k is in the reciprocal axes of the conventional cell."]}, "run_times": {"this_calculation": ["The learned potential PET-MAD, first guess at the structure, which DFT may not use (4 atoms): 10 s on 4 vCPUs (AMD EPYC).", "PBE+D3 single point, 6 runs: from 2 s (4 atoms, 338 k-points, light settings) to 9 s (8 atoms, 196 k-points, spin-polarised, light settings) on 4 vCPUs, summing to 30 s.", "PBE+D3 relaxation (4 atoms, 400 k-points, 5 steps): 13 s on 4 vCPUs (Intel Xeon).", "PBE+D3 single point with band energies, 2 runs (4 atoms, 578 k-points): 2 s (bands at 40 k-points) and 4 s (bands at 301 k-points) on 4 vCPUs (AMD EPYC).", "s-dftd3, D3 dispersion energies at several volumes (4 atoms): 1 s on 4 vCPUs (AMD EPYC).", "Together these used 4.0 vCPU-minutes."]}}